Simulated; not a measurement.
{"molecule": "SnH2(NMe2)2", "what": "The cross section and rate for the ionisation of bis(dimethylamido)dihydridotin by electrons, with its polarisability, in the gas", "formula": "C4H14N2Sn", "ligands": {"NMe2": "dimethylamido"}, "about": "Each species is calculated as one molecule in vacuum, in its lowest form found. Molecules are chosen to fill series, and some have never been made.", "series": ["The ions of MH2(NMe2)2, in the gas", "The ions of SnH2X2, in the gas", "The ions of SnHₙ(NMe2)2, in the gas", "The ions of SnH₄₋ₙ(NMe2)ₙ, in the gas", "The ions of SnH2(NMe2)ₙ, in the gas"], "method": {"structure": "The lowest form found of the neutral, a singlet, from starts that the learned potential OrbMol-v2 proposed. It was relaxed in ωB97X-D3(BJ), in PySCF.", "cross_section": "The binary-encounter-Bethe (BEB) model of Kim and Rudd (Phys. Rev. A 50, 3954), a formula with no fitted constant, on the binding and kinetic energies of Hartree–Fock orbitals from PySCF 2.15.1. Those are in def2-TZVP. The level with the largest share (68%) of the orbital that ωB97X-D3(BJ)'s ion lacks is moved to ωB97M-V's vertical ionisation energy, as is any that lies above that, and the others keep Hartree–Fock's energies, which are often too deep. The rates depend strongly on those levels, so they're rougher than the peak. It's the total over all the ions that a collision gives, but leaves out excitation followed by autoionisation. Orbitals of like energies are listed together. Atoms beyond Ne have that basis uncontracted, and SBKJC core potentials, after Huo and Kim (Chem. Phys. Lett. 319, 576). Ionisation from those cores is left out.", "on_G₀W₀'s_levels": "The same sum, on ωB97X-D3(BJ)'s orbitals in that basis, with their binding energies from PySCF's G₀W₀ (density-fitted, by analytic continuation), and with no level moved. Each estimates a band of the photoelectron spectrum, without spin–orbit coupling, though beyond about 20 eV a real band often breaks up into satellites. Levels that DFT puts deeper than 40 eV only keep DFT's energies, and are marked so. A level's make-up is Löwdin's, in the free atoms' orbitals.", "dipole_and_polarisability": "ωB97M-V without its VV10 term, in PySCF, with all electrons in x2c-TZVPPall and diffuse functions. The polarisability is the electronic part alone, from the dipole in small static fields."}, "checks_against_measurements": ["On 13 measured peak cross sections of main-group molecules (etchants, CO2 and halides of Si, Ga, Ge and Sn), BEB on Hartree–Fock's levels is off by a mean of 1.54 Å² (20.6%), and it misses the limits that were set beforehand (20% in values, 50% in their differences, and 85% of those with the right sign). Its mean signed error is -9.8%, and its largest is 3.71 Å². Its differences between related molecules are 38% off, and 10 of the 11 that are clearly not zero have the right sign. On those 13, BEB on G₀W₀'s levels is off by 22.7%, and misses the limits too. On 7 more (alcohols, oxides of nitrogen and C2H2), which are too few to judge, the two are off by 12.5% and 20.6%, or 16.1% and 19.5% with a rough value for SiMe4.", "The rates, and the cross sections away from the peak, aren't checked.", "On 240 measured photoelectron bands up to 20 eV, of 50 small closed-shell molecules with no metal (matched in order), G₀W₀ is off by a mean of 0.24 eV (1.6%) and at most 1.0 eV, which passes the limit of 3% that was set beforehand. On 58 measured first bands of closed shells, many with heavy atoms, G₀W₀ is off by a mean of 0.15 eV (1.3%) and at most 0.5 eV, which passes the limit of 3% that was set beforehand. Radicals' aren't checked.", "On 16 measured polarisabilities (of hydrides, halides, three metallocenes and OsO4), ωB97M-V is off by a mean of 0.31 Å³ (3.6%), which passes the limit of 6% that was set beforehand, as do its trends. It had no case like this one, so this counts as unchecked."], "vertical_ionisation_energy_eV": {"ωB97M-V": 7.91, "PBE0-D3(BJ)": 7.5, "r²SCAN-D4": 7.23, "B2GP-PLYP-D3(BJ)": 7.89, "CCSD(T)": 7.96}, "Hartree–Fock_orbitals_[binding_eV,kinetic_eV,electrons]": [[9.1, 40.6, 2, "moved to the ionisation energy"], [9.4, 39.1, 2], [11.9, 31.8, 2], [12.4, 30.7, 2], [12.5, 20.7, 2], [13.7, 33.6, 4], [14.5, 27.2, 4], [15.4, 21.3, 2], [16.1, 32.9, 4], [16.6, 26.5, 4], [16.9, 26.5, 2], [18.6, 22.9, 2], [22.2, 38.6, 2], [22.7, 35.2, 2], [25.6, 36.7, 4], [31.9, 46.0, 4], [305.9, 436.0, 8], [422.5, 601.9, 4]], "BEB_cross_section_Å²": {"8 eV": 0.0174, "10 eV": 0.502, "12 eV": 1.17, "15 eV": 2.94, "20 eV": 7.26, "30 eV": 13.8, "50 eV": 19.0, "70 eV": 20.1, "100 eV": 19.4, "200 eV": 15.3, "500 eV": 8.87, "1000 eV": 5.35}, "its_peak": {"eV": 72, "Å²": 20.1}, "BEB_rate_coefficient_for_Maxwellian_electrons_m³_per_s": {"kT = 2 eV": {"value": 7e-16, "with_the_methods'_highest_and_lowest_ionisation_energies": [6.8e-16, 9.5e-16]}, "kT = 3 eV": {"value": 4.7e-15, "with_the_methods'_highest_and_lowest_ionisation_energies": [4.6e-15, 5.5e-15]}, "kT = 5 eV": {"value": 2.8e-14, "with_the_methods'_highest_and_lowest_ionisation_energies": [2.7e-14, 3e-14]}, "kT = 10 eV": {"value": 1.4e-13, "with_the_methods'_highest_and_lowest_ionisation_energies": [1.4e-13, 1.5e-13]}}, "on_G₀W₀'s_levels": {"G₀W₀_levels_[binding_eV,kinetic_eV,electrons,make-up]": [[8.2, 41.9, 2, "73% N 2p, 21% H 1s"], [8.4, 40.2, 2, "67% N 2p, 24% H 1s"], [11.1, 35.7, 2, "41% N 2p, 25% H 1s"], [11.6, 31.4, 2, "31% N 2p, 30% H 1s"], [11.9, 18.3, 2, "54% H 1s, 29% Sn 5p"], [12.9, 33.9, 4, "52% C 2p, 32% H 1s"], [13.7, 27.8, 4, "59% C 2p, 38% H 1s"], [14.5, 23.0, 2, "38% H 1s, 38% C 2p"], [15.0, 33.3, 4, "49% C 2p, 26% N 2p"], [15.3, 26.8, 4, "50% C 2p, 25% H 1s"], [15.6, 27.3, 2, "48% C 2p, 23% N 2p"], [17.1, 23.9, 2, "26% H 1s, 23% C 2p"], [19.8, 39.9, 2, "32% H 1s, 22% C 2s"], [20.2, 34.4, 2, "28% H 1s, 22% C 2s"], [22.7, 37.9, 4, "48% C 2s, 32% H 1s"], [27.2, 46.6, 4, "44% N 2s, 26% C 2s"], [279.9, 435.5, 8, "99% C 1s", "DFT's"], [391.5, 601.4, 4, "100% N 1s", "DFT's"]], "BEB_cross_section_Å²": {"10 eV": 0.613, "12 eV": 1.44, "15 eV": 3.71, "20 eV": 8.81, "30 eV": 16.0, "50 eV": 21.5, "70 eV": 22.4, "100 eV": 21.5, "200 eV": 16.7, "500 eV": 9.66, "1000 eV": 5.81}, "its_peak": {"eV": 70, "Å²": 22.4}, "BEB_rate_coefficient_for_Maxwellian_electrons_m³_per_s": {"kT = 2 eV": 8.5e-16, "kT = 3 eV": 5.7e-15, "kT = 5 eV": 3.3e-14, "kT = 10 eV": 1.6e-13}, "agreement": "Its first level, at 8.16 eV, is 3% above ωB97M-V's vertical ionisation energy. Its peak is 11% above that on Hartree–Fock's levels, and its rate at kT = 3 eV is 22% above theirs."}, "in_ωB97M-V": {"dipole_moment_D": 0.4, "mean_polarisability_Å³": 16.5}, "atoms_in_ωB97X-D3(BJ)_Å": "Sn 0.000 0.000 0.000; H -0.305 1.189 -1.194; H 0.541 0.675 1.478; C 2.775 -1.120 -0.225; N 1.375 -1.385 -0.481; C 1.147 -2.170 -1.678; H 3.277 -0.567 -1.047; H 2.896 -0.533 0.700; H 3.330 -2.068 -0.087; H 1.536 -1.686 -2.599; H 0.069 -2.351 -1.814; H 1.642 -3.157 -1.593; C -1.704 -2.219 1.009; N -1.687 -1.087 0.104; C -2.971 -0.428 -0.016; H -0.708 -2.687 1.049; H -2.419 -2.986 0.655; H -2.000 -1.947 2.045; H -2.909 0.416 -0.723; H -3.356 -0.034 0.949; H -3.732 -1.129 -0.407", "run_times": ["ωB97X-D3(BJ) relaxations of a neutral species, with its vibrations, and its single points in four functionals and with spin–orbit coupling, and its ions at that structure, its Hartree–Fock orbitals and its dipole in small fields, in PySCF (21 atoms): 1,262 s on 8 vCPUs (AMD EPYC).", "ωB97X-D3(BJ) single points of a neutral and its cation, with the neutral's Hartree–Fock orbitals and G0W0 levels, in PySCF (21 atoms): 106 s on 8 vCPUs (AMD EPYC)."]}